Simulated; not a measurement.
{"formula": "TiTa2P", "space_group": "Cmcm", "property": "electric field gradients and quadrupole couplings", "method": {"name": "r²SCAN", "program": "dft", "known_error": "In our tests on 74 crystals, 83 quadrupole couplings of various elements lay typically 10% from the measured ones, and within 25% four times in five, though small ones can be far off."}, "notes": ["The gradients are for atoms at rest. Vzz is the tensor's principal value of largest size. A coupling is the size of eQVzz/h, for the isotope's tabulated quadrupole moment Q (Stone, IAEA, INDC(NDS)-0833, 2021).", "Spin–orbit coupling is left out, which can move the gradients at and beside Ta. In our tests it moved some heavy elements' by next to nothing, and Bi's in Bi₂Se₃ by over half."], "caution": "Some of these results are doubtful; see the notes after them.", "structure": {"cell": {"a": 3.412, "b": 9.615, "c": 7.901}, "sites": [["Ti", "4c", 0, 0.0437, 0.25], ["Ta", "8f", 0, 0.3572, 0.0541], ["P", "4c", 0, 0.7516, 0.25]], "relaxed_in": "r²SCAN", "starting_structure": "a calculated one from the Alexandria database"}, "values": {"sites": {"Ti": {"Vzz_1e21_V_per_m2": 2.85, "asymmetry": 0.44, "Vzz_axis": "along b (towards a neighbouring P)", "isotope": "49Ti", "quadrupole_coupling_size_MHz": 17.0, "highest_NQR_line_MHz": 3.58}, "Ta": {"Vzz_1e21_V_per_m2": -13.6, "asymmetry": 0.78, "isotope": "181Ta", "quadrupole_coupling_size_MHz": 1042, "highest_NQR_line_MHz": 209}, "P": {"Vzz_1e21_V_per_m2": 2.04, "asymmetry": 0.47}}}, "ground_state": {"method": "r²SCAN", "program": "dft", "energy_above_hull_meV_per_atom": 44, "magnetic_order": "none"}, "notes_on_the_results": {"notes": ["At Ta and P, a coarser mesh of k-points may change the gradient by up to a quarter, or by 0.04 × 10²¹ V/m² where it is small."]}, "run_times": {"this_property": ["r²SCAN single point with electric field gradients, 2 runs (8 atoms): 12 s (1,500 k-points) and 18 s (3,456 k-points) on 16 vCPUs (AMD EPYC)."]}}